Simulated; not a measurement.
{"formula": "Ag2CrO4", "space_group": "Pnma", "property": "effective masses", "method": {"name": "r²SCAN without spin–orbit coupling or phonons, as the bare bands' conductivity masses, averaged over each edge's carriers at 300 K", "program": "The DFT code and BoltzTraP2 26.3.1"}, "notes": ["A carrier's mass is the harmonic mean over directions.", "The distance to the next band is the least at one k-point, among the states within 0.1 eV of the edge.", "A density-of-states mass gives the effective density of states at 300 K, and can lie under the conductivity mass where a band isn't parabolic.", "Coordinates of k are in the reciprocal axes of the conventional cell.", "The remaining notes are on the crystal's structure and ground state.", "The gap in r²SCAN is typically 20 to 30% too narrow, by our tests."], "caution": "Some of these results are doubtful; see the notes after them.", "structure": {"cell": {"a": 10.028, "b": 6.942, "c": 5.51}, "sites": [["Ag", "4a", 0, 0, 0], ["Ag", "4c", 0.1355, 0.25, 0.5086], ["Cr", "4c", 0.3176, 0.25, 0.0223], ["O", "4c", 0.1534, 0.25, 0.0782], ["O", "4c", 0.3496, 0.25, 0.729], ["O", "8d", 0.1152, 0.5566, 0.6482]], "relaxed_in": "r²SCAN", "starting_structure": "a measured one from the Crystallography Open Database"}, "values": {"electron_mass_mₑ": 5.4, "electron_masses_by_direction_mₑ": {"along c": 3.0, "along b": 6.1, "along a": 17}, "electron_density_of_states_mass_mₑ": 14, "effective_density_of_conduction_states_at_300_K_per_cm3": 1.4e+21, "conduction_bottom_at": "zone-boundary point k = (0, 0.5, 0.5)", "distance_to_the_next_conduction_band_eV": 0.0, "hole_mass_mₑ": 5.9, "hole_masses_by_direction_mₑ": {"along b": 4.5, "along a": 4.5, "along c": 15}, "hole_density_of_states_mass_mₑ": 5.2, "effective_density_of_valence_states_at_300_K_per_cm3": 3e+20, "valence_top_at": "Γ", "distance_to_the_next_valence_band_eV": 0.0}, "ground_state": {"method": "r²SCAN", "program": "dft", "energy_above_hull_meV_per_atom": 0, "magnetic_order": "none"}, "notes_on_the_results": {"notes": ["Four bands meet at the conduction bottom."], "on_the_method": {"known_error": "We have no test on bands as narrow as its electrons' and holes', whose masses depend strongly on the functional, and whose real carriers often hop as small polarons."}}, "run_times": {"this_property": ["r²SCAN single point with band energies, 5 runs (28 atoms, 24 k-points): from 8 s (bands at 36 k-points) to 45 s (bands at 320 k-points) on 16 vCPUs (AMD EPYC), summing to 2.9 min.", "r²SCAN single point with band energies (28 atoms, 24 k-points, bands at 1 k-point): 16 s on 4 vCPUs (AMD EPYC).", "BoltzTraP2, band interpolation and Boltzmann transport (28 atoms, 12 bands, 452 irreducible k-points): 6 s on 4 vCPUs (AMD EPYC).", "Together these used 47 vCPU-minutes."]}}